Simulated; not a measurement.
{"formula": "Li2TlPS4", "space_group": "I-42m", "property": "Bader charges", "method": {"name": "r²SCAN, with Bader's analysis of the density", "program": "our DFT code", "known_error": "In our tests on over 100 crystals, our DFT code's and VASP's mean charges of an element differed by 0.01 e in the median, and by about 0.3 e at most, in perchlorates, where our DFT code's match a calculation with all the electrons."}, "notes": ["A Bader charge is not an oxidation state: in a salt it's usually smaller, and in an alloy it also counts how the atoms share the space.", "Our own script averages the atoms' charges, and gives any maximum of the density on a bond between two like atoms of a non-metal or metalloid to those atoms.", "The values leave out spin–orbit coupling.", "The remaining notes are on the crystal's structure and ground state.", "The gap in r²SCAN is typically 20 to 30% too narrow, by our tests."], "structure": {"cell": {"a": 6.539, "c": 8.142}, "sites": [["Li", "4d", 0, 0.5, 0.25], ["Tl", "2a", 0, 0, 0], ["P", "2b", 0, 0, 0.5], ["S", "8i", 0.1825, 0.1825, 0.3564]], "relaxed_in": "r²SCAN", "starting_structure": "a calculated one from the Alexandria database"}, "values": {"mean_charges_e": {"Li": 0.9, "Tl": 0.62, "P": 1.56, "S": -1.0}, "mean_basin_volumes_Å3": {"Li": 4.1, "Tl": 28.6, "P": 10.3, "S": 31.7}}, "ground_state": {"method": "r²SCAN", "program": "our DFT code", "energy_above_hull_meV_per_atom": 6, "magnetic_order": "none"}, "run_times": {"this_property": ["Our DFT code, r²SCAN single point with Bader charges (8 atoms, 6×6×6 k-mesh): 19 s on 4 vCPUs (Intel Xeon)."]}}